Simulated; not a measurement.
{"formula": "FeGe(OH)6", "space_group": "P-1", "property": "the elastic constants, and the bulk, shear and Young's moduli", "method": {"name": "small strains, starting from the crystal as relaxed in revPBE", "program": "our DFT code", "run_in": "revPBE", "as_run": ["Our DFT code strained the relaxed crystal, in revPBE."], "by_quantity": ["elastic constant C₁₁, elastic constant C₁₂, elastic constant C₁₃, elastic constant C₃₃, elastic constant C₄₄, elastic constant C₆₆: revPBE; in the model cell's axes, which needn't be the real crystal's"], "in_general": "The cell is strained slightly along each independent direction, its atoms are relaxed, and the elastic constants are read from the stresses, in the ground state's own method and magnetic order. The moduli are Hill's means for a dense polycrystal at 0 K. They say how a perfect crystal gives at first, and nothing of when it yields or breaks. Our DFT code, VASP or ABINIT gives the forces and stresses, and our own scripts fit the constants to them. Outside our DFT code they also relax the atoms, and they correct VASP's stress for its cutoff.", "caveats": ["The real crystal is in P4₂/n, with its H disordered. This is an ordered model of it."]}, "notes": ["Our DFT code strained the relaxed crystal, in revPBE."], "structure": {"cell": {"a": 7.634, "b": 7.709, "c": 7.738, "alpha": 90.2, "beta": 90.26, "gamma": 90.29}, "sites": [["Fe", "1a", 0, 0, 0], ["Fe", "1e", 0.5, 0.5, 0], ["Fe", "1f", 0.5, 0, 0.5], ["Fe", "1g", 0, 0.5, 0.5], ["Ge", "1b", 0, 0, 0.5], ["Ge", "1c", 0, 0.5, 0], ["Ge", "1d", 0.5, 0, 0], ["Ge", "1h", 0.5, 0.5, 0.5], ["O", "2i", 0.0566, 0.4293, 0.7672], ["O", "2i", 0.0699, 0.0718, 0.731], ["O", "2i", 0.081, 0.7347, 0.9425], ["O", "2i", 0.0833, 0.7658, 0.5494], ["O", "2i", 0.2332, 0.0656, 0.4221], ["O", "2i", 0.2365, 0.4358, 0.0732], ["O", "2i", 0.264, 0.078, 0.0603], ["O", "2i", 0.2663, 0.4254, 0.4303], ["O", "2i", 0.417, 0.5502, 0.7329], ["O", "2i", 0.4202, 0.9461, 0.7649], ["O", "2i", 0.4319, 0.7683, 0.0695], ["O", "2i", 0.4401, 0.7347, 0.4332], ["H", "2i", 0.0618, 0.3003, 0.7605], ["H", "2i", 0.0918, 0.7376, 0.8159], ["H", "2i", 0.1938, 0.0359, 0.7401], ["H", "2i", 0.2058, 0.7633, 0.5091], ["H", "2i", 0.2374, 0.0578, 0.2943], ["H", "2i", 0.2394, 0.4409, 0.2017], ["H", "2i", 0.2611, 0.2071, 0.0565], ["H", "2i", 0.2626, 0.2972, 0.4384], ["H", "2i", 0.2948, 0.5087, 0.7342], ["H", "2i", 0.3062, 0.7592, 0.0379], ["H", "2i", 0.4073, 0.8191, 0.7619], ["H", "2i", 0.4381, 0.7371, 0.3056]], "relaxed_in": "revPBE", "starting_structure": "one from the Crystallography Open Database (Ross et al., American Mineralogist, 1988), to which we added H by geometry"}, "values": {"bulk_modulus_in_GPa": 61, "shear_modulus_in_GPa": 41, "Young's_modulus_in_GPa": 100}, "notes_on_the_results": {"notes": ["Elastic constants in GPa (atoms relaxed under strains of about 1%, x along a and y in the plane of a and b): C₁₁ = 120, C₁₂ = 28.5, C₁₃ = 31.0, C₂₂ = 135, C₂₃ = 25.7, C₃₃ = 125, C₄₄ = 34.2, C₅₅ = 38.6, C₆₆ = 35.0, C₁₄ = −0.1, C₁₅ = −2.0, C₁₆ = −2.4, C₂₄ = 1.1, C₂₅ = 0.9, C₂₆ = 0.6, C₃₄ = 0.8, C₃₅ = 0.3, C₃₆ = 3.6, C₄₅ = 0.6, C₄₆ = 0.0, C₅₆ = −0.2.", "A polycrystal, by Hill's mean: bulk modulus 61.2 GPa, shear modulus 40.6 GPa, Young's modulus 99.8 GPa, Poisson's ratio 0.23."]}, "run_times": {"this_calculation": ["Our DFT code, revPBE relaxation in a fixed cell for the elastic constants, 13 runs (56 atoms, 6×6×6 k-mesh, spin-polarised): from 4.2 min (1 step) to 29 min (5 steps) on 16 vCPUs, summing to 4.1 h."]}}